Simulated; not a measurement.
{"formula": "Pt8Sn", "space_group": "I4/mmm", "property": "optical response and colour of a metal", "method": {"name": "r²SCAN", "program": "dft", "known_error": "In our tests on 21 metals, its reflectance near 633 nm missed the measured one by 4 percentage points in the median, but by 19 to 28 in copper, TiN and AuAl₂, and in an earlier test by 38 in VN."}, "notes": ["The spectrum is that of independent particles, without local fields or spin–orbit coupling. The free electrons' damping isn't calculated, but taken as 0.1 eV. The transitions between bands are smeared by 0.1 eV, and their lifetimes, which would smooth peaks and dips, are left out.", "A reflectance is a flat surface's at normal incidence, and the colour is that of its mirror reflection in daylight. They and ε are means over polarisations. The film is free-standing and has that mean ε, and the sunlight is AM1.5G. The sphere is far smaller than the wavelength, and a value for a range is a mean over photon energy.", "The lowest plasmon is taken as the first energy at which ε₁ rises through zero with an ε₂ under 2, or under 5 if that zero is sharp."], "values": {"unscreened_plasma_energy_of_free_electrons_eV": 5.91, "least_unscreened_plasma_energy_over_polarisations_eV": 5.71, "polarisation_of_plasmon_and_onset": "none, as they are those of the mean ε", "lowest_plasmon_eV": null, "interband_onset_eV": null, "reflectance_percent": {"450 nm": 60, "550 nm": 64, "633 nm": 67, "650 nm": 67}, "permittivity_at_633_nm": {"ε1": -11, "ε2": 22}, "interband_ε2": {"0.5 eV": 103, "0.75 eV": 62, "1 eV": 44, "1.25 eV": 30, "1.5 eV": 26, "2 eV": 21, "3 eV": 13, "5 eV": 6.0}, "plasmonic_quality_−ε1/ε2_at_633_nm": 0.52, "colour_CIELAB": {"L*": 84, "a*": 1, "b*": 4, "C*": 4}, "sunlight_absorbed_by_an_opaque_piece_percent": 29, "daylight_through_a_10_nm_film_percent": 21, "width_of_hyperbolic_range_eV": 0.0, "absorption_of_a_small_sphere_in_water_um2_per_um3": {"400 to 700 nm": 15, "700 to 1350 nm": 3.5}, "mean_interband_ε2_from_800_to_2500_nm": 48}, "structure": {"cell": {"a": 8.427, "c": 3.977}, "sites": [["Pt", "8h", 0.3336, 0.3336, 0], ["Pt", "8i", 0.3335, 0, 0], ["Sn", "2a", 0, 0, 0]], "relaxed_in": "r²SCAN", "starting_structure": "a calculated one from the Alexandria database"}, "ground_state": {"method": "r²SCAN", "program": "dft", "energy_above_hull_meV_per_atom": 5, "magnetic_order": "none"}, "notes_on_the_results": {"notes": ["The free electrons' plasma energy is 5.91 eV (5.7 across c and 6.3 along c). The mean ε₁ first rises through zero at 5.64 eV, but with an ε₂ of 5.1 that is too damped to count as a plasmon. The mean ε has no plasmon up to 24 eV.", "The mean ε₂ of the transitions between bands is already over 1 at 0.3 eV, the lowest energy that is looked at, so no onset is given.", "At 633 nm, depending on the polarisation, it reflects 65% across c and 71% along c, a contrast of 6 points.", "The absorption of a small sphere of it in water has no strong, clear peak between 0.5 and 5 eV, but rises to 76 μm² per μm³ by 5 eV. The sphere's plasmon needs ε₁ near −3.5 and a small ε₂."]}, "run_times": {"this_property": ["r²SCAN single point with independent-particle optics (9 atoms, 375 k-points, 165 bands, k·p interpolation between the k-points): 1.7 min on 4 vCPUs (AMD EPYC)."]}}